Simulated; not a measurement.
{"material": "amorphous SiO₂/largely crystalline HfO₂ with an oxide layer of 75% Zr and 25% Y", "family": "dipole layers between amorphous silica and largely crystalline hafnia", "design": {"dopant": "Y", "codopant": "Zr", "share": 75}, "added_cations_1e14_per_cm2": {"Y": 1.81, "Zr": 5.44}, "method": "Learned potentials made this structure. NEP89 quenched the two films, and PET-MAD relaxed them, and then, with every mass set to 25 u, melted the middle of the stack at 5000 K, held it at 3200 K for 4.5 ps, cooled it to 1400 K in 9 ps and then to 100 K, and relaxed it. r²SCAN at 500 eV (PAW, Γ point, dipole correction) then relaxed it for up to 12 steps, towards 0.12 eV/Å. Atoms tagged 0 stayed where the potentials put them, and those tagged 2 moved as one body. The undoped stacks' and crystalline oxides' values were calculated beforehand in the DFT code, with the same PAW files. A threshold shift is the vacuum step of a blank, which is the same stack with a layer of HfO₂, less this stack's.", "check_against_measurements": "This method missed its check: for six elements, differences between mean shifts were 0.32 V off, where 0.25 was allowed and predicting no change gives 0.44. That supports a large change's direction, and not its size. The other quantities are unchecked. Measured with Y alone, in other stacks: −0.14 V for 0.1 nm of its oxide, and −0.22 V for 0.7 nm (Zheng et al., IEEE Transactions on Electron Devices, 2022). No measured shift was compared for Zr.", "limits": "There is no silicon channel, gate metal or fixed charge, and the layer was put at the interface by hand. The potentials have no explicit long-range electrostatics. PET-MAD's energies favour large dipoles more than r²SCAN's do, so it probably exaggerates differences between layers. The slab's free faces can set its gap. The melt's height is fixed by an assumed volume for each oxide, which the added thickness mostly repeats.", "note": "This is one small glass. Its step scatters from glass to glass by 0.6 to 1.2 V, depending on the layer, so only the mean of many is a prediction. A state's shares are as the DFT code divides it among the atoms, and another division would give other shares.", "zero_of_the_shifts": "The blank only adds HfO₂ to HfO₂, which should shift nothing, yet its vacuum step lies 0.26 ± 0.05 V from that of the stack with no layer, for an unknown cause. So the zero of these shifts is unsure by about that much, and those from the blank were mostly more negative than the measured ones. This layer's mean shift is negative from the blank and positive from the stack with no layer, so the calculation doesn't show which way it moves a threshold.", "threshold_shift_of_all_cells_V": {"mean": -0.12, "standard_error": 0.061, "cells": 127, "mean_from_the_stack_with_no_layer": 0.141}, "r2SCAN": {"vacuum_step_hafnia_less_silica_eV": -2.517, "slab_gap_eV": 3.689, "highest_filled_state_shares": {"O": 0.96, "Si": 0.0, "Hf": 0.04, "Zr": 0.0, "Y": 0.0}, "lowest_empty_state_shares": {"O": 0.41, "Si": 0.0, "Hf": 0.57, "Zr": 0.02, "Y": 0.0}, "threshold_shift_V": 0.873, "largest_force_left_eV_per_angstrom": 0.103, "dopants": {"Y": {"effective_coordination_number": 5.18, "oxygen_bond_angstrom": 2.25, "share_of_its_oxygens_on_Si": 0.27, "share_of_its_oxygens_on_Hf": 0.82}, "Zr": {"effective_coordination_number": 4.85, "oxygen_bond_angstrom": 2.049, "share_of_its_oxygens_on_Si": 0.39, "share_of_its_oxygens_on_Hf": 0.57}}, "Si_O_Si_bridges": 41, "oxygens_on_one_Si": 14, "O_O_bonds": 0}, "structure_from_the_learned_potentials": {"cell_angstrom": [10.5, 10.5, 29.0], "elements": "O Si Si O O Si Si O O Si O O Si O O O O O Si O O O O O O O O O Si O O Si O O O Si Si O O O Si O O O Si O O Si O O Si Si Si O Si O O O O Si O O Si Si Si O Si Si O O O O O O Hf O Hf Hf O O O O Hf Hf O Hf O O O O O O Hf Hf O O Hf Hf O O Hf O O Hf Hf O O O O Hf Hf O O Hf O O Hf O O O O O Hf O O Hf O Hf O Hf O O O O Hf O O O Hf O O O O Hf O O O O O Zr Zr Zr Y O Y O O O O Zr Zr O O O O O Zr", "tags": "01110100000101101000111101010101000000001111011110100011100101011101100111221122212122111222121122112212222111121121112212121211122222121122112111111111111111111111111", "positions_angstrom": [[0.079, 10.281, 7.548], [8.97, 4.384, 11.107], [1.314, 6.952, 14.151], [0.921, 3.441, 9.665], [1.404, 2.57, 7.344], [6.884, 3.588, 8.989], [5.028, 10.358, 6.912], [2.867, 2.865, 5.234], [10.083, 4.404, 7.568], [9.795, 4.608, 5.956], [2.537, 8.238, 8.317], [8.33, 3.92, 9.671], [1.362, 2.436, 5.723], [8.892, 7.954, 11.595], [8.491, 10.327, 12.66], [9.0, 10.304, 5.389], [6.599, 8.602, 12.833], [5.268, 10.115, 8.492], [1.043, 3.939, 8.144], [8.203, 4.44, 5.605], [7.091, 9.547, 10.394], [0.07, 6.274, 14.949], [2.661, 3.276, 12.65], [9.881, 9.182, 9.383], [4.459, 1.349, 6.609], [8.679, 1.364, 17.322], [0.972, 0.906, 5.332], [5.641, 7.537, 9.562], [0.024, 10.211, 5.911], [0.635, 7.382, 12.763], [4.045, 9.175, 6.38], [5.382, 2.115, 11.18], [6.815, 3.069, 7.388], [0.403, 8.743, 5.39], [2.076, 5.134, 7.749], [9.358, 0.05, 8.6], [3.682, 5.298, 7.971], [0.218, 3.483, 5.196], [10.279, 6.094, 5.507], [7.656, 1.917, 5.27], [5.195, 6.076, 10.133], [7.415, 10.245, 15.224], [9.93, 5.67, 10.975], [4.96, 6.012, 11.73], [0.621, 7.326, 6.13], [3.757, 5.561, 9.555], [3.827, 1.888, 10.788], [5.575, 9.152, 9.817], [5.876, 0.93, 12.188], [2.228, 7.192, 5.919], [0.174, 2.239, 10.508], [4.264, 2.882, 6.08], [7.805, 0.562, 6.134], [8.265, 0.832, 7.679], [2.692, 1.797, 11.977], [6.225, 2.346, 9.818], [6.144, 5.002, 9.325], [6.435, 10.212, 6.13], [4.238, 3.925, 7.338], [8.513, 0.49, 14.15], [4.31, 6.599, 7.218], [0.956, 7.6, 10.32], [3.308, 7.849, 6.928], [10.311, 7.185, 11.407], [0.844, 8.299, 8.883], [9.747, 1.259, 9.628], [7.058, 3.302, 5.818], [7.793, 9.118, 11.827], [4.464, 9.338, 10.977], [5.545, 3.432, 5.201], [0.199, 7.421, 7.714], [5.508, 3.433, 12.129], [5.011, 0.938, 17.497], [5.435, 5.766, 18.197], [4.259, 3.787, 22.278], [0.377, 3.789, 23.753], [8.471, 7.674, 18.268], [3.239, 0.148, 18.198], [5.674, 5.542, 21.795], [3.144, 5.536, 21.99], [2.818, 0.285, 23.801], [9.738, 0.63, 20.191], [6.922, 2.036, 23.379], [0.814, 8.796, 19.543], [8.396, 5.537, 21.991], [6.923, 9.035, 23.379], [2.738, 6.572, 17.212], [1.779, 4.354, 19.056], [0.321, 3.897, 16.322], [8.068, 7.285, 23.802], [5.628, 3.79, 23.75], [5.671, 2.039, 21.793], [3.559, 7.97, 16.119], [1.674, 9.034, 23.38], [5.126, 6.698, 15.706], [9.889, 3.666, 20.187], [1.673, 5.535, 23.381], [4.26, 7.287, 22.28], [4.568, 0.087, 20.007], [1.876, 0.042, 19.927], [1.673, 2.036, 23.379], [0.377, 0.289, 23.752], [7.537, 4.636, 15.395], [9.51, 3.786, 22.279], [9.509, 7.288, 22.279], [0.376, 7.291, 23.755], [0.422, 2.04, 21.795], [9.418, 5.728, 18.13], [0.382, 2.04, 18.305], [5.503, 4.691, 16.441], [6.345, 5.304, 19.9], [3.146, 9.036, 21.991], [1.935, 8.199, 14.971], [0.216, 5.507, 19.682], [8.068, 0.285, 23.801], [9.753, 7.35, 20.123], [8.741, 2.068, 19.23], [4.594, 4.078, 20.077], [2.818, 7.283, 23.803], [3.145, 2.038, 21.99], [4.408, 7.176, 20.139], [8.395, 9.037, 21.99], [6.912, 0.474, 17.126], [2.819, 3.786, 23.804], [1.775, 9.302, 17.736], [9.509, 0.287, 22.277], [5.097, 4.162, 14.495], [5.387, 2.275, 19.19], [6.173, 3.116, 17.491], [4.258, 0.287, 22.278], [5.626, 0.291, 23.751], [0.424, 5.541, 21.796], [8.395, 2.038, 21.989], [5.626, 7.29, 23.754], [1.33, 1.934, 19.988], [0.423, 9.04, 21.795], [4.312, 8.86, 17.883], [1.723, 6.96, 19.601], [6.924, 5.535, 23.38], [5.674, 9.04, 21.796], [6.96, 9.115, 17.9], [7.255, 3.569, 19.779], [8.069, 3.785, 23.803], [3.351, 5.753, 18.813], [7.091, 7.241, 19.725], [2.572, 5.947, 13.861], [3.149, 0.643, 13.013], [9.952, 0.347, 14.799], [2.237, 1.214, 16.646], [6.982, 3.635, 13.636], [4.72, 9.942, 12.85], [9.384, 5.286, 16.091], [0.19, 0.212, 16.74], [7.001, 1.001, 19.227], [6.678, 8.064, 14.97], [9.788, 3.06, 11.588], [9.82, 9.104, 18.187], [8.229, 7.157, 16.351], [3.135, 2.117, 19.002], [5.538, 8.782, 19.522], [1.936, 3.14, 17.161], [7.945, 4.711, 12.32], [4.73, 9.159, 14.786], [1.29, 1.387, 11.293], [7.931, 2.008, 14.071], [3.641, 4.186, 17.085], [3.897, 4.774, 12.962]]}, "structure_after_r2SCAN": {"cell_angstrom": [10.5, 10.5, 29.0], "elements": "O Si Si O O Si Si O O Si O O Si O O O O O Si O O O O O O O O O Si O O Si O O O Si Si O O O Si O O O Si O O Si O O Si Si Si O Si O O O O Si O O Si Si Si O Si Si O O O O O O Hf O Hf Hf O O O O Hf Hf O Hf O O O O O O Hf Hf O O Hf Hf O O Hf O O Hf Hf O O O O Hf Hf O O Hf O O Hf O O O O O Hf O O Hf O Hf O Hf O O O O Hf O O O Hf O O O O Hf O O O O O Zr Zr Zr Y O Y O O O O Zr Zr O O O O O Zr", "tags": "01110100000101101000111101010101000000001111011110100011100101011101100111221122212122111222121122112212222111121121112212121211122222121122112111111111111111111111111", "positions_angstrom": [[0.079, 10.281, 7.548], [9.06, 4.364, 11.044], [1.46, 7.0, 14.046], [0.944, 3.436, 9.662], [1.404, 2.57, 7.344], [6.957, 3.573, 8.966], [5.028, 10.358, 6.912], [2.867, 2.865, 5.234], [10.083, 4.404, 7.568], [9.795, 4.608, 5.956], [2.537, 8.238, 8.317], [8.417, 3.9, 9.618], [1.362, 2.436, 5.723], [8.916, 7.879, 11.522], [8.617, 10.319, 12.51], [9.0, 10.304, 5.389], [6.683, 8.634, 12.74], [5.268, 10.115, 8.492], [1.043, 3.939, 8.144], [8.203, 4.44, 5.605], [7.164, 9.535, 10.296], [0.261, 6.434, 14.986], [2.733, 3.268, 12.498], [9.887, 9.186, 9.382], [4.459, 1.349, 6.609], [8.937, 1.493, 17.127], [0.972, 0.906, 5.332], [5.703, 7.527, 9.49], [0.024, 10.211, 5.911], [0.656, 7.401, 12.721], [4.045, 9.175, 6.38], [5.456, 2.079, 11.1], [6.815, 3.069, 7.388], [0.403, 8.743, 5.39], [2.076, 5.134, 7.749], [9.358, 0.05, 8.6], [3.682, 5.298, 7.971], [0.218, 3.483, 5.196], [10.279, 6.094, 5.507], [7.656, 1.917, 5.27], [5.281, 6.071, 10.084], [7.676, 10.235, 15.104], [10.051, 5.627, 10.939], [5.09, 6.032, 11.687], [0.621, 7.326, 6.13], [3.826, 5.536, 9.556], [3.911, 1.819, 10.692], [5.629, 9.133, 9.771], [5.965, 0.927, 12.136], [2.228, 7.192, 5.919], [0.216, 2.212, 10.483], [4.264, 2.882, 6.08], [7.805, 0.562, 6.134], [8.265, 0.832, 7.679], [2.763, 1.771, 11.873], [6.34, 2.304, 9.775], [6.224, 4.985, 9.302], [6.435, 10.212, 6.13], [4.238, 3.925, 7.338], [8.685, 0.51, 13.984], [4.31, 6.599, 7.218], [1.0, 7.611, 10.29], [3.308, 7.849, 6.928], [10.364, 7.161, 11.356], [0.855, 8.313, 8.864], [9.757, 1.259, 9.617], [7.058, 3.302, 5.818], [7.876, 9.102, 11.72], [4.548, 9.312, 10.953], [5.545, 3.432, 5.201], [0.199, 7.421, 7.714], [5.563, 3.42, 12.013], [5.258, 1.043, 17.306], [5.665, 5.876, 18.007], [4.531, 3.926, 22.076], [0.649, 3.929, 23.55], [8.708, 7.816, 18.097], [3.488, 0.282, 17.986], [5.946, 5.681, 21.593], [3.416, 5.676, 21.788], [3.091, 0.425, 23.598], [9.986, 0.75, 19.997], [7.194, 2.175, 23.176], [1.074, 8.925, 19.308], [8.668, 5.677, 21.788], [7.195, 9.175, 23.176], [2.944, 6.634, 17.06], [2.014, 4.464, 18.896], [0.485, 4.001, 16.196], [8.34, 7.425, 23.6], [5.9, 3.929, 23.548], [5.944, 2.179, 21.591], [3.723, 8.079, 16.007], [1.946, 9.174, 23.178], [5.263, 6.776, 15.541], [10.144, 3.798, 19.994], [1.945, 5.675, 23.179], [4.532, 7.426, 22.077], [4.83, 0.256, 19.825], [2.122, 0.161, 19.689], [1.945, 2.175, 23.176], [0.649, 0.429, 23.55], [7.671, 4.715, 15.194], [9.782, 3.926, 22.076], [9.781, 7.428, 22.076], [0.649, 7.431, 23.552], [0.694, 2.18, 21.593], [9.603, 5.832, 17.987], [0.632, 2.154, 18.124], [5.692, 4.795, 16.252], [6.598, 5.443, 19.691], [3.418, 9.175, 21.788], [2.193, 8.264, 14.74], [0.456, 5.637, 19.483], [8.341, 0.425, 23.599], [10.008, 7.499, 19.922], [8.998, 2.197, 19.04], [4.839, 4.214, 19.888], [3.09, 7.423, 23.601], [3.417, 2.178, 21.787], [4.679, 7.295, 19.956], [8.667, 9.177, 21.788], [7.165, 0.623, 16.931], [3.091, 3.925, 23.602], [2.064, 9.387, 17.485], [9.781, 0.427, 22.075], [5.198, 4.195, 14.359], [5.626, 2.393, 19.005], [6.409, 3.214, 17.306], [4.53, 0.427, 22.075], [5.899, 0.43, 23.549], [0.696, 5.681, 21.594], [8.667, 2.177, 21.786], [5.898, 7.429, 23.552], [1.602, 2.071, 19.787], [0.696, 9.179, 21.592], [4.561, 8.974, 17.746], [1.972, 7.087, 19.417], [7.196, 5.675, 23.178], [5.946, 9.179, 21.593], [7.228, 9.278, 17.766], [7.509, 3.712, 19.581], [8.341, 3.925, 23.601], [3.597, 5.858, 18.666], [7.339, 7.369, 19.544], [2.625, 5.911, 13.72], [3.214, 0.658, 12.956], [10.155, 0.429, 14.577], [2.465, 1.35, 16.456], [7.062, 3.624, 13.501], [4.785, 9.967, 12.806], [9.516, 5.358, 15.96], [0.432, 0.348, 16.504], [7.257, 1.149, 19.032], [6.841, 8.108, 14.85], [9.834, 3.028, 11.576], [10.095, 9.216, 17.944], [8.351, 7.202, 16.238], [3.38, 2.249, 18.796], [5.8, 8.927, 19.338], [2.148, 3.272, 16.977], [7.998, 4.728, 12.208], [4.932, 9.287, 14.764], [1.355, 1.342, 11.21], [8.025, 2.002, 13.969], [3.866, 4.276, 16.932], [3.975, 4.766, 12.824]]}, "run_times": ["melt and quench of 2 cells with the learned potential PET-MAD, 64 runs (167 atoms): 2,131 to 6,857 s each on 4 vCPUs (AMD EPYC, Intel Xeon).", "r²SCAN relaxation, 127 runs (167 atoms): 118 to 1,053 s each on 16 vCPUs (AMD EPYC, Intel Xeon).", "HSE06 single point, 4 runs (167 atoms): 379 to 1,100 s each on 16 vCPUs (AMD EPYC)."]}